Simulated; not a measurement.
{"series": "exchange with a surface group, as the crystal changes (reaction: Ga(C₂H₅)₃(g) + H* → Ga(C₂H₅)₂* + C₂H₆(g); face: (0001)-2×2 with N adatoms; cover of the other sites: H; at a surface N adatom)", "what_changes": "the crystal", "about": "These values are gathered from the members' own records, and the series may have further members that aren't given here. A pair of members is compared in the methods that have both. The methods disagree on it if two put it in opposite orders, each by more than any stated margin, and it's otherwise too close to tell if one is within that margin. Signs are counted likewise. A percentage is null where the mean size is within the margin. Agreement between methods doesn't show that they're right.", "quantities": [{"quantity": "the adsorption energy, in eV", "methods_and_checks": ["Plane-wave PAW DFT on slabs in the DFT code, with no zero-point terms. A learned potential proposed the structures, r²SCAN+rVV10 converged them, and any other method is a single point on those. This sort of step hasn't been checked against measurements. Where 17 of our saddles' energies from the gas were set against experiments, mostly for small molecules on silicon and metals, r²SCAN+rVV10 was off by 0.38 eV on average (70% of their mean size), and too low in 16. On the same structures the error was 0.30 eV (55%) in rev-vdW-DF2, 0.28 eV (51%) in RPBE. RPBE has no dispersion term, so can put a state that dispersion binds, as it does a large adsorbed molecule, far too high. The methods' agreement is therefore also counted without it."], "members": [{"member": "AlN", "note": "Its own record lists a doubt. Its path starts with one bond already parted, for which no saddle was located. A deeper minimum, in which a bond had already parted, isn't counted. Its barrier is out of a deeper well, in which a ligand has passed to the surface.", "r²SCAN+rVV10": -1.21, "HSE06-D3(BJ)": -1.4, "rev-vdW-DF2": -1.03, "RPBE": 0.14, "ωB97M-V": -1.23}, {"member": "InN", "note": "Its own record lists a doubt. In its adsorbed state a bond of the surface's own has already changed. Its path starts with one bond already parted, for which no saddle was located. Its barrier is out of a deeper well, in which a ligand has passed to the surface.", "r²SCAN+rVV10": -1.65, "HSE06-D3(BJ)": -1.84, "rev-vdW-DF2": -1.26, "RPBE": 0.09}], "agreement": {"margin": 0.03, "all methods but RPBE": {"on_each_member's_sign": {"agree": 2, "disagree": 0}, "on_each_pair's_order": {"agree": 1, "disagree": 0}}, "all methods": {"on_each_member's_sign": {"agree": 0, "disagree": 2}, "on_each_pair's_order": {"agree": 1, "disagree": 0}}, "HSE06-D3(BJ) against r²SCAN+rVV10": {"on_each_member's_sign": {"agree": 2, "disagree": 0}, "on_each_pair's_order": {"agree": 1, "disagree": 0}, "mean_difference": -0.19, "mean_absolute_difference_as_percent_of_the_mean_size": 13.3, "mean_absolute_difference_in_changes_between_members_as_percent_of_their_mean_size": 0.0}, "rev-vdW-DF2 against r²SCAN+rVV10": {"on_each_member's_sign": {"agree": 2, "disagree": 0}, "on_each_pair's_order": {"agree": 1, "disagree": 0}, "mean_difference": 0.285, "mean_absolute_difference_as_percent_of_the_mean_size": 19.9, "mean_absolute_difference_in_changes_between_members_as_percent_of_their_mean_size": 47.7}, "RPBE against r²SCAN+rVV10": {"on_each_member's_sign": {"agree": 0, "disagree": 2}, "on_each_pair's_order": {"agree": 1, "disagree": 0}, "mean_difference": 1.54, "mean_absolute_difference_as_percent_of_the_mean_size": 108.0, "mean_absolute_difference_in_changes_between_members_as_percent_of_their_mean_size": 88.6}}}, {"quantity": "the reaction energy, in eV", "methods_and_checks": ["Plane-wave PAW DFT on slabs in the DFT code, with no zero-point terms. A learned potential proposed the structures, r²SCAN+rVV10 converged them, and any other method is a single point on those. This sort of step hasn't been checked against measurements. Where 17 of our saddles' energies from the gas were set against experiments, mostly for small molecules on silicon and metals, r²SCAN+rVV10 was off by 0.38 eV on average (70% of their mean size), and too low in 16. On the same structures the error was 0.30 eV (55%) in rev-vdW-DF2, 0.28 eV (51%) in RPBE. RPBE has no dispersion term, so can put a state that dispersion binds, as it does a large adsorbed molecule, far too high. The methods' agreement is therefore also counted without it."], "members": [{"member": "AlN", "note": "Its own record lists a doubt. A deeper minimum, in which a bond had already parted, isn't counted. Its barrier is out of a deeper well, in which a ligand has passed to the surface.", "r²SCAN+rVV10": -1.24, "HSE06-D3(BJ)": -1.39, "rev-vdW-DF2": -1.13, "RPBE": -0.46, "ωB97M-V": -1.31}, {"member": "InN", "note": "Its own record lists a doubt. Its barrier is out of a deeper well, in which a ligand has passed to the surface.", "r²SCAN+rVV10": -1.27, "HSE06-D3(BJ)": -1.36, "rev-vdW-DF2": -1.11, "RPBE": -0.46}], "agreement": {"margin": 0.03, "all methods but RPBE": {"on_each_member's_sign": {"agree": 2, "disagree": 0}, "on_each_pair's_order": {"agree": 0, "disagree": 0, "too_close_to_tell": 1}}, "all methods": {"on_each_member's_sign": {"agree": 2, "disagree": 0}, "on_each_pair's_order": {"agree": 0, "disagree": 0, "too_close_to_tell": 1}}, "HSE06-D3(BJ) against r²SCAN+rVV10": {"on_each_member's_sign": {"agree": 2, "disagree": 0}, "on_each_pair's_order": {"agree": 0, "disagree": 0, "too_close_to_tell": 1}, "mean_difference": -0.12, "mean_absolute_difference_as_percent_of_the_mean_size": 9.6, "mean_absolute_difference_in_changes_between_members_as_percent_of_their_mean_size": 200.0}, "rev-vdW-DF2 against r²SCAN+rVV10": {"on_each_member's_sign": {"agree": 2, "disagree": 0}, "on_each_pair's_order": {"agree": 0, "disagree": 0, "too_close_to_tell": 1}, "mean_difference": 0.135, "mean_absolute_difference_as_percent_of_the_mean_size": 10.8, "mean_absolute_difference_in_changes_between_members_as_percent_of_their_mean_size": 166.7}, "RPBE against r²SCAN+rVV10": {"on_each_member's_sign": {"agree": 2, "disagree": 0}, "on_each_pair's_order": {"agree": 0, "disagree": 0, "too_close_to_tell": 1}, "mean_difference": 0.795, "mean_absolute_difference_as_percent_of_the_mean_size": 63.3, "mean_absolute_difference_in_changes_between_members_as_percent_of_their_mean_size": 100.0}}}]}